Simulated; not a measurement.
{"formula": "V2CrPd8", "space_group": "C2/m", "property": "magnetocrystalline anisotropy and orbital moments", "method": {"name": "r²SCAN with spin–orbit coupling, in the projected form, by second variation, summed by tetrahedra, without the spins' canting", "program": "dft", "known_error": "On 20 ferromagnetic metals in our tests, given their measured structures and orders, it had the measured easy direction for 16 and the anisotropy constant within a factor of two for 10, but another order can reverse its sign. r²SCAN has no unique form for spins that can tilt. On 60 random magnets with small cells, in the DFT code but with smearing, older PAW data and coarser k-meshes, the spin–orbit part in its multicollinear form, which we trust less, differed from the projected form's by a median of 21%, and had the other sign for 6."}, "notes": ["In the calculated order, spins are parallel out to 2.89 Å, and opposed in all of the Cr–V pairs at 3.82 Å and in none of the Cr–Cr pairs at 3.94 Å. The real crystal's pattern can be another.", "Spin–orbit coupling is added to the collinear state by second variation. In r²SCAN the spin moments within atomic spheres are V −1.54, Cr 3.40, Pd1 −0.03, Pd2 0.05 μB. The magnetic atoms are taken to be those of V and Cr.", "The anisotropy is for 0 K, and includes the dipolar energy. We haven't tested the orbital moments against measurements.", "An element's sites are numbered as they come in the structure.", "The remaining notes are on the crystal's structure and ground state.", "r²SCAN puts the magnetic metals Cr, Fe and Co too low in energy beside many of their compounds, so one that has been made can seem unstable, most of all where that element is among its competing phases.", "r²SCAN can give a metal moments that are too large, or that the real one lacks, and can choose the wrong order."], "structure": {"cell": {"a": 13.849, "b": 3.936, "c": 6.169, "beta": 106.55}, "sites": [["V", "4i", 0.2754, 0, 0.3532], ["Cr", "2a", 0, 0, 0], ["Pd", "4i", 0.0985, 0, 0.4575], ["Pd", "4i", 0.1808, 0, 0.9169], ["Pd", "4i", 0.3562, 0, 0.8007], ["Pd", "4i", 0.4543, 0, 0.2705]], "relaxed_in": "r²SCAN", "starting_structure": "a calculated one from the Alexandria database"}, "values": {"anisotropy_constant_MJ_per_m3": 0.67, "anisotropy_energy_meV_per_magnetic_atom": 0.23, "easy_axis": "[0.11 0 1]", "hard_axis": "b", "direction_is_clear_of_the_k_point_error": true, "orbital_moments_μB": {"spins along [0.11 0 1]": {"V": 0.023, "Cr": 0.003, "Pd1": -0.011, "Pd2": 0.007, "Pd3": -0.006}, "spins along [1 0 0.08]": {"V": 0.009, "Cr": 0.002, "Pd1": -0.002, "Pd2": 0.016, "Pd3": -0.005}}}, "ground_state": {"method": "r²SCAN", "program": "dft", "energy_above_hull_meV_per_atom": 19, "magnetic_order": "ferrimagnetic", "kind_of_order_is_decided_in_this_method": false}, "notes_on_the_results": {"notes": ["The easiest direction is [0.11 0 1]. Spins along [1 0 0.08] cost 0.226 meV per magnetic atom more, and along b, the hardest, 0.512. The barrier between the first two is K = 0.67 MJ/m³, to within about 0.05 from the k-points and how they are summed.", "In meV per magnetic atom, the energy along [1 0 0.08] less that along [0.11 0 1] is made of +0.183 from spin–orbit coupling in second variation with smearing, +0.034 from removing the smearing and +0.009 from the dipolar fields between the atoms (without a sample's shape). Half the change in each element's spin–orbit energy is V −0.038, Cr +0.016, Pd +0.188. That splits what two elements cause together equally between them, and would add up to the first part if second order were exact.", "Orbital moments are means over a site's atoms, projected on orthogonalised (Löwdin) atomic orbitals, in second variation, and positive where parallel to the atom's spin.", "The dipolar part is summed over the spin density of the run without spin–orbit coupling. It leaves out each atom's field on itself, taking an atom to be all the points that lie nearest to it.", "In its projected form, r²SCAN sees the spin density only along the direction that is being tested, so a tilt of the spins away from that direction has no exchange field. Symmetry lets the spins cant when they lie along some of these directions. The projected form leaves out the energy of that canting, which can exceed the whole anisotropy, and reverse its sign.", "The finest k-mesh has 2,160 points. The directions' energies are summed on it by tetrahedra, which have no smearing but converge more slowly with the k-mesh. The density, the spin and orbital moments and the elements' shares have a Gaussian smearing of 0.1 eV. The PAW data and the cutoff, of 528 eV, are the defaults of the DFT code."]}, "run_times": {"this_property": ["r²SCAN single point (11 atoms, 270 k-points, spin-polarised): 44 s on 8 vCPUs (Intel Xeon).", "NumPy and SciPy, dipolar sum over the spin density: 5 s on 8 vCPUs (Intel Xeon).", "r²SCAN single point with force-theorem magnetic anisotropy, continued from the converged state (11 atoms, 270 k-points, 2,160-point k-mesh for the non-self-consistent bands, spin-polarised): 12 min on 8 vCPUs (Intel Xeon).", "Together these used 1.7 vCPU-hours."]}}